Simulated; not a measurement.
{"film": "amorphous Ga₂O₃", "defect": "an oxygen vacancy", "method": "Plane-wave PAW DFT in VASP 6.6.1, with the potentials In_d, Ga_d_GW, Zn, O and H, at 450 eV, in a periodic amorphous cell of about 72 metal atoms, made self-consistent at the one k-point (¼, ¼, ¼). Each run begins with a rough one in PBEsol, which in a charged cell gives a BRMIX warning, as it starts from neutral atoms. Every run is a single point at a structure that r²SCAN relaxed in our DFT code, in a cell that a learned potential had quenched. A defect's structure is a minimum from a search about one site. It needn't be the lowest there, nor its charge the stable one. The cell has one defect for about 100 O, and a uniform background cancels any charge. Its O are matched to the perfect film's by the least movement, which also names any vacant site, and a distance from the defect is from the nearest of that site and its H. r²SCAN and LAK are meta-GGAs, and HSE06 is a screened hybrid. A shift is a core electron's binding energy, as XPS sees it, less its element's mean in the perfect cell. An initial-state shift has no hole, and is that of the depth of r²SCAN's 1s level, for the metals too. A shift with the hole comes from the cost in total energy of taking an electron from one atom's O 1s, In 3d, Ga 2p or Zn 2p shell and out of the cell, while the valence electrons relax, without spin, and the atoms and the other core electrons are held. That cost less the 1s level's depth is set against its mean over eight O, or two atoms of that metal, drawn at random from the perfect cell, and the difference is added to the initial-state shift. A defect's cell is aligned with the perfect one on the levels of the half of the atoms that lie furthest from the defect. The atoms described are any hydroxyl's O, the nearest metal to any H on metal and, where electrons are trapped, the nearby metal or pair of metals whose spheres gain most s electrons in r²SCAN. Beside an H, those must also match the metals that hold the electrons in our DFT code. If that leaves no O or no metal, the most changed one is added, which is that within 4 Å whose 1s level the defect moves most, up or down. In, Ga and Zn count as bonded to O within 2.65, 2.35 and 2.5 Å, and to H within 2.45, 2.2 and 2.25, and H to O within 1.3.", "film's_making": "The film is modelled by 8 cubic, periodic and stoichiometric cells of 180 atoms, with no surface and no hydrogen of their own. A learned potential cooled each from a melt, at 10 K/ps from 1,900 to 700 K, at no pressure. r²SCAN relaxed the cells to zero pressure, though a cube keeps a shear stress of about 1 GPa, and aged them: it put a vacancy (neutral, and +2) or a proton at each O, or a hydride beside each metal atom, relaxed, undid that and relaxed again, and kept any form that was over 0.04 eV lower with no O–O or metal–metal bond. A wider search can still find lower ones. A sputtered or ALD film isn't made so, and its structure may differ.", "known_errors": "An initial-state shift can have the wrong sign beside a defect: in our first 450 or so defects, r²SCAN's hole added 0.4 to 1.0 eV at a hydroxyl, and took 0.3 to 1.0 eV from a metal with trapped electrons, 0.2 ± 0.1 from a hydride's metal and 0.1 ± 0.2 from an O beside a vacancy. Beside a charged defect that was alone, with no free carriers, the shifts would be roughly 0.2 eV higher for each positive charge and lower for each negative one, which can be 100% of them, and that isn't added. The few drawn atoms leave the zero of the shifts with a hole unsure by about 0.04 eV, or 8% of a shift of 0.5 eV. In five defects' cells, a cutoff of 600 eV or four k-points moved r²SCAN's shifts by at most 0.01 eV, or 2% of their mean size. Between gases, such shifts were within about 5% of those of PySCF with all electrons, though each metal had only two or three gases. No larger cell was tried, and no second code has repeated a film.", "lab_check": "Against hydroxyls' measured O 1s shifts in eight crystalline hydroxides and oxyhydroxides, r²SCAN's were 14% (0.16 eV) off on average, mostly too small, which passes our bar of 25%. LAK's and HSE06's were 12% off. In amorphous InGaZnO₄, ZnGa₂O₄ and ZnAl₂O₄, seven separations of O 1s from a metal's line, less the same in that metal's own oxide, were 92% (0.23 eV) off in r²SCAN, which misses that bar, though the sources themselves scatter by 0.1 to 0.3 eV. The shifts of metal–metal bonds in GaSe and InSe had the right sign and were 33% too small, but are too few for a test. No shift at a vacancy or a hydride was checked.", "series": "XPS shifts: oxygen vacancies in amorphous Ga₂O₃", "cell": {"name": "cell 8, site 156", "atoms_with_no_defect": "Ga72 O108", "side_Å": 12.96, "film's_density_g/cm³": 5.26}, "charge": "0", "metals_about_the_vacant_site_in_the_perfect_film": "Ga3", "atoms_within_4_Å_of_the_defect_or_described_below,_by_their_numbers_in_this_cell,_xyz_in_Å": "the vacant site: 0.00 0.00 0.00; Ga 14: 0.54 -0.39 -1.26; Ga 56: -1.42 1.01 -0.48; Ga 20: 0.71 -1.11 1.82; O 150: 1.83 0.34 1.53; O 170: -0.61 -2.27 1.02; O 158: 2.32 -0.87 -0.85; O 172: -0.37 -2.04 -1.76; Ga 1: -1.73 -2.09 -0.51; O 95: -2.67 -0.50 -0.59; O 151: -1.90 1.76 1.12; O 91: 0.49 0.45 -2.89; Ga 68: 1.66 2.19 1.16; O 110: 0.40 2.96 0.05; O 161: -0.28 -0.45 3.24; Ga 58: -1.52 0.96 2.76; Ga 39: 3.31 0.12 0.37; O 98: 0.01 2.30 2.60; O 135: -1.94 2.47 -1.53; O 163: 3.05 1.90 -0.12; O 108: 1.94 -2.40 2.04; Ga 18: -0.91 3.46 1.36; O 173: -2.82 -0.47 2.64", "atoms": [{"line": "O 1s of atom 170", "is": "the most changed O within 4 Å", "neighbours_(and_how_many_O_each_metal_has)": "Ga at 1.88 Å (4 O), Ga at 1.90 Å (4 O), Ga at 1.94 Å (4 O)", "from_the_defect_Å": 2.56, "in_the_perfect_film": "Ga at 1.83 Å (4 O), Ga at 1.85 Å (4 O), Ga at 2.01 Å (5 O)", "moved_from_there_Å": 0.15, "initial-state_shift_in_r²SCAN_eV": 0.87, "of_which_the_change_from_the_perfect_film_eV": 0.57, "shift_with_the_hole_eV": {"r²SCAN": 0.73, "LAK": 0.75, "HSE06": 0.76}}, {"line": "Ga 2p of atom 14", "is": "a metal with a share of the trapped electrons", "neighbours": "O at 1.83, 1.89 and 1.95 Å; nearest metal Ga at 2.52 Å", "from_the_defect_Å": 1.42, "in_the_perfect_film": "O at 1.82, 1.83, 1.88 and 1.90 Å; nearest metal Ga at 3.07 Å", "moved_from_there_Å": 0.56, "s_electrons_gained_in_r²SCAN": 0.1, "initial-state_shift_in_r²SCAN_eV": 0.24, "of_which_the_change_from_the_perfect_film_eV": 0.04, "shift_with_the_hole_eV": {"r²SCAN": -0.22, "LAK": -0.24, "HSE06": -0.24}}, {"line": "Ga 2p of atom 56", "is": "a metal with a share of the trapped electrons", "neighbours": "O at 1.83, 1.87 and 1.97 Å; nearest metal Ga at 2.52 Å", "from_the_defect_Å": 1.8, "in_the_perfect_film": "O at 1.81, 1.84, 1.90 and 1.90 Å; nearest metal Ga at 3.07 Å", "moved_from_there_Å": 0.15, "s_electrons_gained_in_r²SCAN": 0.09, "initial-state_shift_in_r²SCAN_eV": 0.03, "of_which_the_change_from_the_perfect_film_eV": -0.02, "shift_with_the_hole_eV": {"r²SCAN": -0.45, "LAK": -0.48, "HSE06": -0.49}}], "other_atoms_within_4_Å": {"columns": "the atom (and its neighbours), its distance from the defect in Å, its initial-state shift in r²SCAN, and the change in that from the perfect film, in eV", "rows": ["Ga 20 (4 O, was 5 O) 2.25 0.49 0.49", "O 150 (Ga3) 2.41 0.35 0.53", "O 158 (Ga3) 2.62 0.39 0.09", "O 172 (Ga3) 2.72 0.31 0.03", "Ga 1 (4 O) 2.76 0.37 0.15", "O 95 (Ga3) 2.78 0.46 -0.14", "O 151 (Ga3) 2.82 -0.39 0.02", "O 91 (Ga3) 2.96 0.07 -0.37", "Ga 68 (5 O) 2.98 -0.01 0.11", "O 110 (Ga3) 2.99 0.53 0.06", "O 161 (Ga3) 3.28 0.51 0.24", "Ga 58 (5 O) 3.29 0.05 0.09", "Ga 39 (4 O) 3.34 0.37 0.26", "O 98 (Ga4) 3.47 -0.07 0.04", "O 135 (Ga3) 3.49 -0.26 -0.10", "O 163 (Ga3) 3.59 0.07 0.10", "O 108 (Ga3) 3.70 -0.22 0.15", "Ga 18 (5 O) 3.83 0.07 0.04", "O 173 (Ga3) 3.89 -0.10 0.04"]}, "initial-state_shifts_in_r²SCAN_of_the_cell's_107_O": {"mean_change_from_the_perfect_film_of_the_14_within_4_Å_eV": 0.09, "greatest_eV": {"here": 0.87, "at_the_same_sites_in_the_perfect_film": 0.71}, "number_over_+0.8_eV": {"here": 1, "at_the_same_sites_in_the_perfect_film": 0}}, "mean_seconds_for_one_hole_on_16_vCPUs,_with_the_last_two_starting_from_r²SCAN's_orbitals": {"the start in PBEsol": 264, "r²SCAN": 360, "LAK": 350, "HSE06": 2868}, "run_times": ["r²SCAN ground state, with core levels and field gradients, in VASP, 2 runs (179 to 180 atoms): 736 to 747 s each on 16 vCPUs (AMD EPYC).", "single points with a core hole in r²SCAN, then LAK, then HSE06, in VASP, 3 runs (179 atoms): 3,000 to 4,367 s each on 16 vCPUs (AMD EPYC).", "LAK ground state, with core levels and field gradients, in VASP (179 atoms): 484 s on 16 vCPUs (AMD EPYC).", "HSE06 ground state, with core levels and field gradients, in VASP (179 atoms): 2,791 s on 16 vCPUs (AMD EPYC)."]}